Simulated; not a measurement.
{"formula": "RbNi(CN)2Br", "space_group": "I4/mmm", "property": "orbital make-up of the electronic states", "method": {"name": "r²SCAN, with Löwdin's projections of the states", "program": "our DFT code", "known_error": "In our tests on 61 crystals, our DFT code and VASP agreed within 0.05 eV on a centre and 1 point on a share nine times in ten, but another choice of orbitals often changes a share by 10 to 60% of itself, and typically moves a centre by 0.1 eV, or by 0.3 for an early metal's d and 0.7 for a metal's p."}, "notes": ["Our DFT code projects the states on free atoms' orbitals, made orthogonal by Löwdin's method, and our own script averages over energy, so counts and shares are approximate.", "A shell's centre is the mean energy of the middle 80% of its filled states, over all its element's atoms, and its marks are the means around their 10% and 90% points. Its count includes its share of the bonds, so a formally empty shell has one too.", "What a shell has below the lowest energy that is counted, as in the 2s bands of N, O and F, is left out, so its count can be short.", "Energies are from the valence-band top, and states are counted down to −12 eV, or −17 for Rb 4p. A shell may have gaps between its marks, so its centre is a mean and needn't be a level. Weight in a distant band can pull a mark far out, and the centre too.", "The shares of the highest filled and the lowest empty state are means over any states that are degenerate with them. Those within 0.3 eV can differ, since a flatter band nearby can outweigh that state.", "The rest of the states lies in shells that aren't named, such as most elements' outer s, or in no orbital, as between the atoms. Most metals' empty p shells aren't projected on, so their neighbours' counts and shares take in part of that weight.", "These states are calculated without spin–orbit coupling, which would split Br 4p and Rb 4p.", "The remaining notes are on the crystal's structure and ground state.", "r²SCAN can choose the wrong magnetic order, or give one to a crystal that really has none."], "caution": "The crystal's structure or ground state is in some doubt; see the notes after the results.", "structure": {"cell": {"a": 7.068, "c": 11.517}, "sites": [["Rb", "4d", 0, 0.5, 0.25], ["Ni", "2a", 0, 0, 0], ["Ni", "2b", 0, 0, 0.5], ["C", "8h", 0.183, 0.183, 0], ["N", "8h", 0.2992, 0.2992, 0], ["Br", "4e", 0, 0, 0.2714]], "relaxed_in": "r²SCAN", "starting_structure": "a calculated one from the Materials Project"}, "values": {"filled_shells": {"Rb 4p": {"electrons_per_atom": 6.0, "centre_eV": -10.54, "lower_mark_eV": -10.6, "upper_mark_eV": -10.5}, "Ni 3d": {"electrons_per_atom": 8.4, "centre_eV": -2.18, "lower_mark_eV": -5.5, "upper_mark_eV": -0.8}, "C 2p": {"electrons_per_atom": 2.5, "centre_eV": -4.64, "lower_mark_eV": -7.4, "upper_mark_eV": -2.7}, "N 2p": {"electrons_per_atom": 3.7, "centre_eV": -4.63, "lower_mark_eV": -7.6, "upper_mark_eV": -2.2}, "Br 4p": {"electrons_per_atom": 5.7, "centre_eV": -1.83, "lower_mark_eV": -3.2, "upper_mark_eV": -1.1}}, "shares_within_0.3_eV_of_the_valence_band_top_percent": {"Ni 3d": 60, "Br 4p": 28, "C 2p": 2, "N 2p": 2, "the rest": 7}, "shares_within_0.3_eV_of_the_conduction_band_bottom_percent": {"Ni 3d": 70, "Br 4p": 16, "N 2p": 5, "C 2p": 3, "the rest": 7}, "shares_of_the_highest_filled_state_percent": {"Ni 3d": 55, "Br 4p": 33, "N 2p": 3, "C 2p": 3, "the rest": 7}, "shares_of_the_lowest_empty_state_percent": {"Ni 3d": 67, "Br 4p": 13, "N 2p": 7, "C 2p": 5, "the rest": 7}}, "ground_state": {"method": "r²SCAN", "program": "our DFT code", "energy_above_hull_meV_per_atom": 178, "magnetic_order": "antiferromagnetic"}, "notes_on_the_results": {"notes": ["The highest energy at which Rb 4p holds most of the states is −10.47 eV, and the next band begins 0.90 eV above that.", "The remaining notes are on the crystal's structure and ground state.", "Without a U, the gap in r²SCAN of a compound with moments on an open d shell can be several times too narrow."]}, "run_times": {"this_property": ["Our DFT code, r²SCAN single point with density of states (28 atoms, 4×4×4 k-mesh, 9×9×9 k-mesh for the density of states, spin-polarised): 3.7 min on 16 vCPUs (AMD EPYC)."]}}